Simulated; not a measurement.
{"formula": "Ta2Ni3S8", "space_group": "Pbam", "property": "phonon spectrum", "method": {"name": "harmonic phonons by finite displacements in r²SCAN", "program": "The DFT code for the forces and phonopy 4.13 for the interpolation, with our own scripts for the force constants and sums", "known_error": "In our tests of r²SCAN on insulators without moments, the highest optical frequency at Γ, without any longitudinal shift, was typically 1.3% from the measured one (91 crystals) and the entropy at 298 K 1.2% (62), with nine in ten within about 6 and 4%, but one soft polar mode was 30% too low."}, "notes": ["The force constants are from frozen waves at 8 distinct wavevectors, on a superlattice that is at least 6 Å across.", "The LO–TO splitting is from Born charges and ε∞ found by perturbation theory with r²SCAN.", "On a superlattice under 10 Å across the displacements may be off by 5% or more, since it has few of the long waves on which they rest.", "The sums over the modes are given whether or not the crystal survives to each temperature, and leave out anharmonicity and thermal expansion.", "An instability between the calculated wavevectors could be missed, as could a weak one to a uniform strain.", "The Debye temperature is that of a Debye spectrum with the same mean frequency, and can lie far from the usual one, which rests on the sound waves.", "The dispersion's lines are in the reciprocal axes of the conventional cell, and run from Γ up to the wave that doubles the primitive cell. A point with * is interpolated, which is least sure for the lowest branches, and can make a real mode imaginary. At ζ = 0 the longitudinal modes have their shift for that direction. On a superlattice under 10 Å across, a low mode with * can be off by half or more, as one was in our test of HfVGe.", "Wavevectors q are in the reciprocal axes of the conventional cell.", "The values leave out spin–orbit coupling."], "values": {"has_imaginary_modes": false, "highest_frequency_cm-1": 417, "optical_frequencies_at_gamma_cm-1": [33, 38, 54, 56, 69, 76, 77, 83, 83, 99, 99, 103, 105, 113, 116, 117, 118, 138, 138, 153, 162, 178, 181, 196, 197, 204, 206, 247, 254, 254, 255, 267, 275, 275, 276, 278, 279, 280, 290, 290, 291, 291, 292, 292, 294, 301, 309, 310, 311, 328, 329, 330, 339, 340, 340, 342, 342, 348, 357, 359, 360, 383, 389, 393, 395, 398, 400, 402, 402, 402, 404, 413, 415, 416, 416], "frequencies_at_zone_boundary_cm-1": {"q = (0, 1/2, 0)": [22, 22, 26, 26, 45, 45, 55, 55, 70, 70, 96, 96, 102, 102, 102, 102, 108, 108, 117, 117, 138, 138, 159, 159, 183, 183, 196, 196, 206, 206, 250, 250, 255, 255, 269, 269, 277, 277, 277, 277, 286, 286, 291, 291, 292, 292, 293, 293, 304, 304, 311, 311, 328, 328, 336, 336, 340, 340, 342, 342, 352, 352, 360, 360, 385, 385, 394, 394, 400, 400, 402, 402, 404, 404, 413, 413, 416, 416], "q = (1/2, 1/2, 0)": [29, 29, 36, 36, 44, 44, 58, 58, 65, 65, 92, 92, 96, 96, 110, 110, 111, 111, 115, 115, 138, 138, 159, 159, 179, 179, 200, 200, 202, 202, 250, 250, 255, 255, 271, 271, 277, 277, 277, 277, 285, 285, 291, 291, 292, 292, 292, 292, 305, 305, 311, 311, 330, 330, 334, 334, 341, 341, 341, 341, 352, 352, 359, 359, 386, 386, 394, 394, 398, 398, 402, 402, 405, 405, 414, 414, 416, 416], "q = (1/2, 0, 0)": [34, 34, 38, 38, 46, 46, 52, 52, 66, 66, 85, 85, 102, 102, 108, 108, 113, 113, 115, 115, 138, 138, 160, 160, 179, 179, 197, 197, 204, 204, 250, 250, 255, 255, 271, 271, 276, 276, 278, 278, 285, 285, 291, 291, 292, 292, 292, 292, 306, 306, 311, 311, 329, 329, 335, 335, 341, 341, 341, 341, 352, 352, 359, 359, 387, 387, 394, 394, 398, 398, 402, 402, 406, 406, 413, 413, 416, 416], "q = (0, 0, 1/2)": [100, 105, 107, 108, 110, 111, 118, 121, 122, 125, 133, 137, 137, 142, 146, 147, 163, 164, 176, 178, 179, 183, 196, 197, 202, 202, 204, 205, 205, 210, 229, 229, 233, 233, 281, 283, 296, 297, 297, 298, 305, 305, 307, 310, 318, 318, 318, 318, 319, 319, 323, 323, 327, 329, 330, 331, 331, 333, 336, 341, 345, 347, 348, 349, 354, 355, 356, 356, 388, 388, 390, 393, 397, 398, 402, 404, 405, 408], "q = (1/2, 0, 1/2)": [101, 101, 108, 108, 109, 109, 119, 119, 123, 123, 137, 137, 138, 138, 154, 154, 155, 155, 177, 177, 181, 181, 202, 202, 203, 203, 204, 204, 205, 205, 231, 231, 232, 232, 282, 282, 297, 297, 297, 297, 304, 304, 310, 310, 316, 316, 318, 318, 320, 320, 323, 323, 328, 328, 330, 330, 332, 332, 339, 339, 346, 346, 348, 348, 355, 355, 355, 355, 388, 388, 394, 394, 395, 395, 403, 403, 406, 406], "q = (0, 1/2, 1/2)": [103, 103, 108, 108, 110, 110, 120, 120, 123, 123, 137, 137, 137, 137, 148, 148, 163, 163, 177, 177, 182, 182, 196, 196, 202, 202, 204, 204, 208, 208, 229, 229, 233, 233, 282, 282, 296, 296, 298, 298, 304, 304, 310, 310, 316, 316, 318, 318, 320, 320, 323, 323, 328, 328, 330, 330, 332, 332, 339, 339, 346, 346, 348, 348, 355, 355, 356, 356, 388, 388, 391, 391, 398, 398, 403, 403, 407, 407], "q = (1/2, 1/2, 1/2)": [103, 103, 107, 107, 109, 109, 119, 119, 123, 123, 137, 137, 137, 137, 154, 154, 155, 155, 176, 176, 182, 182, 202, 202, 203, 203, 204, 204, 205, 205, 231, 231, 232, 232, 282, 282, 297, 297, 297, 297, 304, 304, 308, 308, 318, 318, 318, 318, 318, 318, 323, 323, 328, 328, 331, 331, 331, 331, 339, 339, 346, 346, 348, 348, 355, 355, 356, 356, 388, 388, 394, 394, 394, 394, 403, 403, 406, 406]}, "dispersion_cm-1": {"(ζ, 0, 0)": {"ζ = 0": [0, 0, 0, 33, 38, 54, 56, 69, 76, 77, 83, 83, 99, 99, 103, 105, 113, 116, 117, 118, 138, 139, 153, 165, 178, 181, 196, 197, 206, 207, 247, 254, 254, 255, 267, 275, 275, 276, 278, 279, 281, 289, 290, 291, 291, 292, 292, 294, 301, 309, 310, 311, 328, 329, 330, 339, 340, 340, 342, 342, 348, 357, 359, 360, 383, 389, 393, 395, 398, 401, 402, 402, 402, 406, 413, 415, 416, 416], "ζ = 1/4*": [17, 21, 23, 37, 47, 48, 54, 63, 66, 76, 79, 94, 95, 102, 103, 108, 113, 114, 117, 117, 138, 138, 156, 164, 178, 181, 194, 201, 203, 207, 248, 252, 255, 255, 268, 274, 275, 276, 278, 279, 282, 288, 290, 291, 291, 292, 292, 293, 303, 308, 310, 311, 329, 329, 331, 338, 340, 340, 341, 342, 349, 355, 359, 360, 384, 388, 393, 394, 398, 400, 400, 403, 404, 406, 413, 414, 416, 416], "ζ = 1/2": [34, 34, 38, 38, 46, 46, 52, 52, 66, 66, 85, 85, 102, 102, 108, 108, 113, 113, 115, 115, 138, 138, 160, 160, 179, 179, 197, 197, 204, 204, 250, 250, 255, 255, 271, 271, 276, 276, 278, 278, 285, 285, 291, 291, 292, 292, 292, 292, 306, 306, 311, 311, 329, 329, 335, 335, 341, 341, 341, 341, 352, 352, 359, 359, 387, 387, 394, 394, 398, 398, 402, 402, 406, 406, 413, 413, 416, 416]}, "(0, ζ, 0)": {"ζ = 0": [0, 0, 0, 33, 38, 54, 56, 69, 76, 77, 83, 83, 99, 100, 103, 105, 113, 116, 117, 118, 138, 139, 153, 162, 178, 186, 196, 197, 205, 206, 247, 254, 254, 255, 267, 275, 275, 276, 278, 279, 280, 290, 290, 291, 291, 292, 292, 294, 301, 309, 310, 311, 329, 329, 330, 339, 340, 340, 342, 342, 348, 357, 360, 361, 383, 389, 393, 395, 399, 401, 402, 402, 402, 404, 413, 415, 416, 416], "ζ = 1/4*": [12, 15, 20, 30, 38, 54, 56, 60, 71, 74, 89, 91, 100, 100, 103, 104, 110, 114, 117, 117, 138, 138, 155, 162, 179, 185, 196, 197, 205, 206, 248, 252, 255, 255, 267, 272, 276, 276, 278, 278, 283, 289, 291, 291, 292, 292, 292, 294, 302, 307, 310, 311, 328, 329, 332, 338, 340, 340, 342, 342, 349, 355, 360, 361, 383, 387, 394, 395, 399, 400, 401, 402, 403, 404, 413, 414, 416, 416], "ζ = 1/2": [22, 22, 26, 26, 45, 45, 55, 55, 70, 70, 96, 96, 102, 102, 102, 102, 108, 108, 117, 117, 138, 138, 159, 159, 183, 183, 196, 196, 206, 206, 250, 250, 255, 255, 269, 269, 277, 277, 277, 277, 286, 286, 291, 291, 292, 292, 293, 293, 304, 304, 311, 311, 328, 328, 336, 336, 340, 340, 342, 342, 352, 352, 360, 360, 385, 385, 394, 394, 400, 400, 402, 402, 404, 404, 413, 413, 416, 416]}, "(0, 0, ζ)": {"ζ = 0": [0, 0, 0, 33, 38, 54, 56, 69, 76, 77, 83, 83, 99, 99, 103, 105, 113, 116, 118, 118, 138, 144, 153, 162, 178, 181, 196, 197, 205, 206, 247, 254, 254, 255, 267, 275, 275, 276, 278, 279, 280, 289, 290, 291, 291, 292, 292, 294, 301, 309, 310, 319, 328, 329, 330, 339, 340, 340, 342, 345, 348, 357, 359, 360, 383, 389, 393, 395, 398, 401, 402, 402, 402, 404, 413, 415, 416, 416], "ζ = 1/4*": [64, 65, 83, 84, 85, 86, 93, 102, 115, 122, 122, 127, 129, 130, 131, 136, 137, 143, 146, 153, 168, 169, 182, 183, 186, 186, 197, 197, 199, 200, 251, 252, 256, 256, 269, 269, 270, 272, 288, 289, 290, 292, 294, 295, 304, 308, 310, 312, 313, 318, 319, 320, 324, 328, 329, 330, 337, 338, 340, 340, 341, 344, 354, 354, 374, 376, 377, 378, 391, 394, 395, 396, 400, 401, 407, 408, 411, 412], "ζ = 1/2": [100, 105, 107, 108, 110, 111, 118, 121, 122, 125, 133, 137, 137, 142, 146, 147, 163, 164, 176, 178, 179, 183, 196, 197, 202, 202, 204, 205, 205, 210, 229, 229, 233, 233, 281, 283, 296, 297, 297, 298, 305, 305, 307, 310, 318, 318, 318, 318, 319, 319, 323, 323, 327, 329, 330, 331, 331, 333, 336, 341, 345, 347, 348, 349, 354, 355, 356, 356, 388, 388, 390, 393, 397, 398, 402, 404, 405, 408]}}, "density_of_states": {"bin_width_cm-1": 25, "percent_of_modes": [0, 1, 3, 5, 7, 8, 5, 6, 4, 2, 6, 9, 11, 12, 5, 8, 7]}, "mean_frequency_cm-1": 256, "mean_frequency_by_element_cm-1": {"Ni": 225, "Ta": 150, "S": 294}, "debye_temperature_of_the_mean_frequency_K": 491, "widest_gap_cm-1": 16, "branch_groups": [{"branches": 30, "range_cm-1": [0, 213], "kinetic_energy_percent": {"Ni": 37, "Ta": 34, "S": 29}}, {"branches": 48, "range_cm-1": [229, 417], "kinetic_energy_percent": {"S": 82, "Ni": 14}}], "zero_point_energy_meV_per_atom": 47.6, "vibrational_free_energy_meV_per_atom": {"50 K": 47, "100 K": 45, "200 K": 33, "298 K": 12, "600 K": -92, "1000 K": -289}, "vibrational_entropy_J_per_K_mol_atoms": {"50 K": 1.8, "100 K": 6.4, "200 K": 16.4, "298 K": 24.5, "600 K": 40.7, "1000 K": 53.1}, "isochoric_heat_capacity_J_per_K_mol_atoms": {"50 K": 3.7, "100 K": 10.2, "200 K": 18.6, "298 K": 21.7, "600 K": 24.1, "1000 K": 24.6}, "isochoric_specific_heat_at_298_K_J_per_g_K": 0.354, "mean_on_site_force_constant_N_per_m": {"Ni": 210, "Ta": 331, "S": 179}, "rms_displacement_along_one_axis_at_298_K_Å": {"Ni": 0.081, "Ta": 0.072, "S": 0.083}, "rms_displacement_along_one_axis_at_0_K_Å": {"Ni": 0.041, "Ta": 0.029, "S": 0.047}, "rms_displacement_by_axis_at_298_K_Å": {"Ni": {"a": 0.082, "b": 0.081, "c": 0.08}, "Ta": {"a": 0.074, "b": 0.076, "c": 0.065}, "S": {"a": 0.086, "b": 0.084, "c": 0.081}}}, "structure": {"cell": {"a": 10.36, "b": 14.264, "c": 3.327}, "sites": [["Ni", "2a", 0, 0, 0], ["Ni", "4g", 0.1484, 0.2681, 0], ["Ta", "4h", 0.1888, 0.8742, 0.5], ["S", "4g", 0.015, 0.8455, 0], ["S", "4g", 0.2122, -0.0002, 0], ["S", "4h", 0.0788, 0.3604, 0.5], ["S", "4h", 0.2321, 0.7086, 0.5]], "relaxed_in": "r²SCAN", "starting_structure": "a measured one from the Crystallography Open Database"}, "ground_state": {"method": "r²SCAN", "program": "dft", "energy_above_hull_meV_per_atom": 0, "magnetic_order": "none"}, "notes_on_the_results": {"notes": ["The optical frequencies at Γ are without the shift of the longitudinal modes, which takes none above the highest.", "The zone's boundary is listed only where a wave doubles the cell. The softest mode there has 48% of its kinetic energy on Ta, 33% on S and 20% on Ni, and moves the atoms mostly along c.", "The remaining notes are on the crystal's structure and ground state.", "At its size, the gap in r²SCAN is typically 20 to 40% too narrow, by our tests, and can be under half the real one."]}, "run_times": {"this_property": ["r²SCAN single point, 115 runs: from 31 s (26 atoms, 128 k-points) to 2.1 min (52 atoms, 64 k-points) on 16 vCPUs (AMD EPYC), summing to 2.5 h.", "r²SCAN DFPT permittivity and Born charges with their ground state (26 atoms, 60 k-points, 144-point k-mesh for the density and further k-points of its own for the field's response): 4.7 min on 16 vCPUs (AMD EPYC).", "phonopy, phonon spectrum and thermal properties from given force constants (26 atoms): 8 s on 4 vCPUs (Intel Xeon).", "phonopy, phonon density of states from given force constants (26 atoms): 2 s on 4 vCPUs (Intel Xeon).", "phonopy, phonon dispersion from given force constants (26 atoms): 2 s on 4 vCPUs (Intel Xeon).", "Together these used 41 vCPU-hours."]}}